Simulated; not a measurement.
{"formula": "Ti6C2O3N", "space_group": "C2/m", "property": "optical response and colour of a metal", "method": {"name": "r²SCAN", "program": "dft", "known_error": "In our tests on 21 metals, its reflectance near 633 nm missed the measured one by 4 percentage points in the median, but by 19 to 28 in copper, TiN and AuAl₂, and in an earlier test by 38 in VN."}, "notes": ["The spectrum is that of independent particles, without local fields or spin–orbit coupling. The free electrons' damping isn't calculated, but taken as 0.1 eV. The transitions between bands are smeared by 0.1 eV, and their lifetimes, which would smooth peaks and dips, are left out.", "A reflectance is a flat surface's at normal incidence, and the colour is that of its mirror reflection in daylight. They and ε are means over polarisations. The film is free-standing and has that mean ε, and the sunlight is AM1.5G. The sphere is far smaller than the wavelength, and a value for a range is a mean over photon energy.", "The lowest plasmon is taken as the first energy at which ε₁ rises through zero with an ε₂ under 2, or under 5 if that zero is sharp. The strongest peak of energy loss can lie far higher. Over 8 eV ε₁ often grazes zero, so the plasmon can be many eV wide, and another zero could have counted. Its energy hasn't been tested against measurement."], "structure": {"cell": {"a": 5.228, "b": 9.054, "c": 5.304, "beta": 109.17}, "sites": [["Ti", "4i", 0.2385, 0, 0.2251], ["Ti", "8j", 0.2438, 0.3315, 0.2261], ["C", "4g", 0, 0.1667, 0], ["O", "2c", 0, 0, 0.5], ["O", "4h", 0, 0.3333, 0.5], ["N", "2b", 0, 0.5, 0]], "relaxed_in": "r²SCAN", "starting_structure": "a calculated one from the Alexandria database"}, "values": {"unscreened_plasma_energy_of_free_electrons_eV": 5.2, "least_unscreened_plasma_energy_over_polarisations_eV": 2.84, "polarisation_of_plasmon_and_onset": "in the direction in which the crystal conducts best", "lowest_plasmon_eV": 12.11, "interband_onset_eV": null, "reflectance_percent": {"450 nm": 49, "550 nm": 62, "633 nm": 65, "650 nm": 65}, "permittivity_at_633_nm": {"ε1": -3.8, "ε2": 14}, "interband_ε2": {"0.5 eV": 28, "0.75 eV": 9.7, "1 eV": 5.5, "1.25 eV": 11, "1.5 eV": 13, "2 eV": 14, "3 eV": 3.8, "5 eV": 6.4}, "plasmonic_quality_−ε1/ε2_at_633_nm": 0.27, "colour_CIELAB": {"L*": 83, "a*": -4, "b*": 12, "C*": 13}, "sunlight_absorbed_by_an_opaque_piece_percent": 35, "daylight_through_a_10_nm_film_percent": 34, "width_of_hyperbolic_range_eV": 0.69, "absorption_of_a_small_sphere_in_water_um2_per_um3": {"400 to 700 nm": 39, "700 to 1350 nm": 3.8}, "mean_interband_ε2_from_800_to_2500_nm": 11}, "ground_state": {"method": "r²SCAN", "program": "dft", "energy_above_hull_meV_per_atom": 6, "magnetic_order": "none"}, "notes_on_the_results": {"notes": ["The free electrons' plasma energy is 5.20 eV (6.1 at 4° from a, 5.9 along b and 2.8 nearly perpendicular to the ab plane). The plasmon is given for light polarised in the direction in which the crystal conducts best. That polarisation's ε₁ first rises through zero at 3.13 eV, but with an ε₂ of 2.5 that is too damped to count as a plasmon. With such a loss a zero counts only if its width is under a fifth of its energy, and this one's width is 0.83 eV. The lowest zero that is sharp, or has little loss, is the plasmon at 12.11 eV.", "Up to 8 eV, the mean ε₂ of the transitions between bands has local peaks of 14 at 1.7 eV and 9.6 at 6.0 eV. For light polarised in the direction in which the crystal conducts best, the ε₂ of the transitions between bands is already over 1 at 0.3 eV, the lowest energy that is looked at, so no onset is given. A clear window, in which it stays under 1 just above the plasmon, is looked for only where the plasmon lies under 5 eV.", "At 633 nm, by axis, ε is −8.5 + 6.9i along b, −8.4 + 6.9i along a and 5.6 + 28i perpendicular to the ab plane. Depending on the polarisation, the reflectance runs from 57 to 69%, a contrast of 12 points.", "Between 0.5 and 5 eV, a small sphere of it in water absorbs with its most prominent peak at 2.76 eV, where its cross-section for each volume is 64 μm² per μm³ and ε is −2.3 + 3.3i for the polarisation that absorbs most. The sphere's plasmon needs ε₁ near −3.5 and a small ε₂.", "From 0.79 eV to 1.48 eV the crystal is hyperbolic: ε₁ is negative for one polarisation and positive for another, and in both larger in size than ε₂. The loss matters least at 0.99 eV, where ε is −47 + 10i along a and 16 + 3.4i perpendicular to the ab plane. Its lower end is set by the positive ε₁, and just beyond it ε is 4.0 + 4.3i perpendicular to the ab plane. Its upper end is set by the positive ε₁, and just beyond it ε is 24 + 24i perpendicular to the ab plane."]}, "run_times": {"this_property": ["r²SCAN single point with independent-particle optics (12 atoms, 525 k-points, 124 bands, k·p interpolation between the k-points): 51 s on 16 vCPUs (AMD EPYC)."]}}